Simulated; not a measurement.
{"formula": "NiMn2O4", "space_group": "P1", "property": "refractive index and optical absorption", "method": {"name": "r²SCAN+U by independent particles, moved to HSE06's gap, without excitons, local fields, phonons or spin–orbit coupling", "program": "dft", "known_error": "We have no test on magnets, and in our tests on 54 other crystals with direct gaps over 1.2 eV, it missed the refractive index measured below the gap by 3% on average."}, "notes": ["HSE06 can hold up moments and open a false gap in a compound that is really a metal, as many with one d electron or a mixed valence are.", "The onsets share the error of HSE06's gap. In our tests on 44 magnetic insulators of 3d metals, HSE06 missed the measured gap, mostly an edge of absorption, by 0.7 eV on average, and was usually too wide.", "Coordinates of k are in the reciprocal axes of the conventional cell.", "The remaining notes are on the crystal's structure and ground state.", "In our tests on oxides, the gap in r²SCAN with a U missed measured ones by 0.5 eV on average, and was about as often too wide as too narrow.", "r²SCAN+U can choose the wrong magnetic order, or give one to a crystal that really has none.", "With a U, an order of the d orbitals can distort a crystal far more than it really does."], "caution": "Some of these results are doubtful; see the notes after them.", "values": {"refractive_index_at_long_wavelengths": 2.45, "electronic_permittivity": 5.98, "refractive_index_at_589_nm": 2.7, "refractive_index_at_589_nm_by_polarisation": {"at 32° from b": 2.64, "at 14° from a": 2.69, "at 21° from c": 2.77}, "birefringence_at_long_wavelengths": 0.065, "birefringence_at_589_nm": 0.124, "abbe_number": null, "onset_of_direct_absorption_at_1_per_μm_eV": 1.78, "onset_above_band_gap_eV": 0.3, "onset_of_direct_absorption_at_10_per_μm_eV": 2.53, "direct_absorption_at_589_nm_per_μm": 6.9, "efficiency_of_an_ideal_solar_cell_0.5_μm_thick_by_direct_absorption_percent": 21.5}, "structure": {"cell": {"a": 5.929, "b": 5.96, "c": 10.228, "alpha": 73.63, "beta": 73.64, "gamma": 60.81}, "sites": [["Ni", "1a", 0, 0, 0], ["Ni", "1a", 0.0714, 0.0625, 0.3115], ["Ni", "1a", 0.5744, 0.5644, 0.8144], ["Ni", "1a", 0.8356, 0.8008, 0.5625], ["Mn", "1a", 0.0706, 0.5629, 0.8141], ["Mn", "1a", 0.0722, 0.5663, 0.311], ["Mn", "1a", 0.1527, 0.1259, 0.6245], ["Mn", "1a", 0.3104, 0.3251, 0.0634], ["Mn", "1a", 0.5102, 0.4829, 0.5021], ["Mn", "1a", 0.5764, 0.0609, 0.3129], ["Mn", "1a", 0.5784, 0.0599, 0.8129], ["Mn", "1a", 0.6344, 0.6432, 0.1252], ["O", "1a", 0.1761, 0.2306, 0.948], ["O", "1a", 0.1805, 0.6917, 0.4193], ["O", "1a", 0.1977, 0.6534, 0.9394], ["O", "1a", 0.2128, 0.2138, 0.4138], ["O", "1a", 0.4067, 0.4528, 0.1803], ["O", "1a", 0.4273, 0.4198, 0.7141], ["O", "1a", 0.4276, 0.9956, 0.1858], ["O", "1a", 0.4879, 0.925, 0.6984], ["O", "1a", 0.6475, 0.2025, 0.9431], ["O", "1a", 0.7119, 0.1482, 0.4274], ["O", "1a", 0.7185, 0.7047, 0.9176], ["O", "1a", 0.7402, 0.6682, 0.4266], ["O", "1a", 0.9335, 0.9163, 0.203], ["O", "1a", 0.9457, 0.4559, 0.7049], ["O", "1a", 0.9742, 0.8908, 0.6971], ["O", "1a", 0.9842, 0.4295, 0.1903]], "relaxed_in": "r²SCAN+U (U = 2.4 eV on Ni and 1.7 eV on Mn)", "starting_structure": "a calculated one from the Materials Project"}, "ground_state": {"method": "r²SCAN+U", "program": "dft", "energy_above_hull_meV_per_atom": 28, "magnetic_order": "ferrimagnetic"}, "notes_on_the_results": {"notes": ["Every transition is moved up by 0.98 eV, which makes the least direct gap 1.78 eV, as in HSE06. The band gap in HSE06 is 1.49 eV, and without phonons nothing is absorbed between the two.", "The transition across r²SCAN+U's least direct gap, at the zone-boundary point k = (0.5, 0.5, 0.5), is forbidden or nearly so: its Kane energy 2|p|²/m is under 0.01 eV. No transition at that point up to 3.0 eV higher has a mean Kane energy of 1 eV.", "The polarisations' onsets lie close together: their spread, from where one reaches 1 per μm to where all do, is 0.01 eV.", "Up to 9 eV, the mean ε₂, smoothed by 0.1 eV, has peaks of 5.0 at 3.3 eV, 4.5 at 5.4 eV and 4.9 at 7.3 eV.", "Light of 589 nm lies above the direct gap, so the index there is the real part of a complex one, which we haven't tested and which can change fast with the wavelength. The mean index rises by 0.1660 from 656 to 486 nm, for an Abbe number of 10.3, which doesn't count, since the crystal absorbs at or near those wavelengths.", "Sunlight (AM1.5G) offers 29.5 mA/cm² above the band gap of 1.49 eV, of which a film 500 nm thick on a mirror, with no reflection at its front, absorbs 19.8 by direct transitions. With only the radiative loss of a perfect absorber with that gap, a film's efficiency would be 21.5%. That is as uncertain as the absorption near the edge.", "The shift exceeds the gap that it corrects, so the strength of the absorption near the edge is uncertain. Where that absorption is strong, the index is uncertain too, even at long wavelengths. In a magnet one shift for all transitions is crude, and those within an ion's own shell, which colour many such crystals, are missing.", "The remaining notes are on the crystal's structure and ground state.", "The crystal's relaxation began in space group Cm with 28 atoms in the primitive cell, and didn't keep that symmetry.", "The crystal lies 28 meV per atom above another structure of this formula, one built by analogy with a form of NiAl₂O₄, in space group P4_122."]}, "run_times": {"this_property": ["HSE06 single point with band energies (28 atoms, 24 k-points, bands at 7 k-points, spin-polarised): 2.0 min on 16 vCPUs (AMD EPYC).", "r²SCAN+U single point with independent-particle optics (28 atoms, 140 k-points, 287 bands, k·p interpolation between the k-points, spin-polarised): 3.9 min on 16 vCPUs (AMD EPYC).", "r²SCAN+U single point with independent-particle optics (28 atoms, 140 k-points, 1 k-point for the optics, 95 empty bands, spin-polarised): 3.7 min on 16 vCPUs (AMD EPYC).", "Together these used 2.6 vCPU-hours."]}}